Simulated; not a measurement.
{"formula": "C3H14N2O11S2U", "space_group": "P2/c", "property": "effective masses", "method": {"name": "r²SCAN+rVV10 without spin–orbit coupling or phonons, as the bare bands' conductivity masses, averaged over each edge's carriers at 300 K", "program": "The DFT code and BoltzTraP2 26.3.1"}, "notes": ["A carrier's mass is the harmonic mean over directions.", "The distance to the next band is the least at one k-point, among the states within 0.1 eV of the edge.", "A density-of-states mass gives the effective density of states at 300 K, and can lie under the conductivity mass where a band isn't parabolic.", "Values are capped at 50 mₑ. A heavier mass is only rough, and the interpolation's noise can make it far too light.", "In reality an actinide's 5f bands are much changed by spin–orbit coupling and by correlation, which are left out, so the figures for any edge that is made of them are only a rough guide.", "The remaining notes are on the crystal's structure and ground state.", "Where empty 5f levels set the gap, that in r²SCAN+rVV10 can be far narrower than a hybrid functional's, and we haven't tested it against measurement.", "With spin–orbit coupling a gap in r²SCAN+rVV10 is usually too narrow, so it needn't be nearer the real one than the gap without."], "caution": "Some of these results are doubtful; see the notes after them.", "structure": {"cell": {"a": 7.182, "b": 7.298, "c": 11.839, "beta": 99.86}, "sites": [["N", "4g", 0.3711, 0.2266, 0.043], ["H", "4g", 0.0625, 0.0304, 0.3153], ["H", "4g", 0.2933, 0.3427, 0.0515], ["H", "4g", 0.2792, 0.0581, 0.1654], ["H", "4g", 0.2938, 0.1478, 0.9804], ["H", "4g", 0.3924, 0.3278, 0.2757], ["H", "4g", 0.4932, 0.2736, 0.0172], ["H", "4g", 0.4932, 0.0075, 0.3638], ["U", "2e", 0, 0.6276, 0.25], ["C", "2f", 0.5, 0.2383, 0.25], ["C", "4g", 0.4119, 0.1184, 0.1506], ["O", "2e", 0, 0.9562, 0.25], ["O", "4g", 0.0004, 0.3672, 0.3734], ["O", "4g", 0.0207, 0.2545, 0.5647], ["O", "4g", 0.1969, 0.1054, 0.4334], ["O", "4g", 0.2496, 0.3664, 0.7898], ["O", "4g", 0.2956, 0.4016, 0.5107], ["S", "4g", 0.1333, 0.2834, 0.4715]], "relaxed_in": "r²SCAN+rVV10", "starting_structure": "a measured one from the Crystallography Open Database"}, "values": {"electron_mass_mₑ": "over 50", "electron_masses_by_direction_mₑ": {"along c": "over 50", "along b": "over 50", "normal to the bc plane": "over 50"}, "electron_density_of_states_mass_mₑ": 44, "effective_density_of_conduction_states_at_300_K_per_cm3": 7.4e+21, "conduction_bottom_at": "Γ", "distance_to_the_next_conduction_band_eV": 0.0, "hole_mass_mₑ": 8.2, "hole_masses_by_direction_mₑ": {"along c": 4.0, "along b": 9.2, "normal to the bc plane": "over 50"}, "hole_density_of_states_mass_mₑ": 8.2, "effective_density_of_valence_states_at_300_K_per_cm3": 5.9e+20, "valence_top_at": "Γ", "distance_to_the_next_valence_band_eV": 0.0}, "ground_state": {"method": "r²SCAN+rVV10", "program": "dft", "energy_above_hull_meV_per_atom": 73, "magnetic_order": "none"}, "notes_on_the_results": {"notes": ["Electrons, whose edge lies at Γ: 310 mₑ along c, 870 along b and 32000 normal to the bc plane, with a harmonic mean of 690. Their density-of-states mass, with all bands and valleys, is 44.2 mₑ. At the edge's own wavevector, the next band lies 0.01 eV higher. Among the states within 0.1 eV of the edge, that vertical distance falls to zero.", "Holes, whose edge lies at Γ: 3.95 mₑ along c, 9.16 along b and 330 normal to the bc plane, with a harmonic mean of 8.21. Their density-of-states mass, with all bands and valleys, is 8.24 mₑ. At the edge's own wavevector, the next band lies 0.12 eV lower. Among the states within 0.1 eV of the edge, that vertical distance falls to zero."], "on_the_method": {"known_error": "We have no test on bands as narrow as its electrons' and holes', whose masses depend strongly on the functional, and whose real carriers often hop as small polarons."}}, "run_times": {"this_property": ["r²SCAN+rVV10 single point with band energies, 5 runs (66 atoms, 18 k-points): from 19 s (bands at 32 k-points) to 76 s (bands at 320 k-points) on 16 vCPUs (AMD EPYC), summing to 4.7 min.", "BoltzTraP2, band interpolation and Boltzmann transport (66 atoms, 18 bands, 480 irreducible k-points): 6 s on 4 vCPUs (AMD EPYC).", "Together these used 75 vCPU-minutes."]}}